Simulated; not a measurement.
{"formula": "Ti3O3N2", "space_group": "Cm", "property": "point defect", "of": {"defect": "interstitial H"}, "method": {"name": "HSE06 supercell at one k-point, with the atoms held where r²SCAN left them after a search in PBEsol, and corrected for its size", "program": "VASP 6.6.1, with our DFT code for the band gap and the permittivities, and pydefect 0.10.1 for the correction", "known_error": "Hydrogen's levels were 0.09 eV from measured ones on average in eight semiconductors."}, "notes": ["Charges from +1 to −1 were calculated, in a supercell of 80 atoms whose images lie 9.8 Å apart. There, at one mean-value k-point, away from Γ, VASP relaxed twelve defect structures with PBEsol, and then, with r²SCAN, the best at each charge that the defect held. A relaxation stops, often at its first step in the second functional, once it is predicted to gain under 4 meV more in the first or 8 meV in the second, and that gain is counted. One that runs out of steps may have up to 50 meV left. The size correction (after Kumagai and Oba) uses a static permittivity of 26 to 57 by axis.", "Only its likeliest places were calculated, so a lower one may have been missed. Only the nearest neighbours are listed, so longer bonds may be left out.", "In such a compound of Ti, HSE06's gap may be too wide as well as too narrow, and the levels' depths err with it.", "The remaining notes are on the crystal's structure and ground state.", "The gap in r²SCAN is typically 20 to 30% too narrow, by our tests."], "caution": "Some of these results are doubtful; see the notes after them.", "values": {"host_band_gap_eV": 2.98, "stable_charges": [1, 0], "transition_levels": [{"charges": "+1/0", "above_valence_band_eV": 2.84, "below_conduction_band_eV": 0.13}]}, "structure": {"cell": {"a": 9.812, "b": 3.777, "c": 9.899, "beta": 90.57}, "sites": [["Ti", "2a", 0, 0, 0], ["Ti", "2a", 0.0079, 0, 0.3932], ["Ti", "2a", 0.0652, 0, 0.6951], ["Ti", "2a", 0.675, 0, 0.1936], ["Ti", "2a", 0.7204, 0, 0.4966], ["Ti", "2a", 0.73, 0, 0.8882], ["O", "2a", 0.1121, 0, 0.1842], ["O", "2a", 0.5503, 0, 0.0184], ["O", "2a", 0.6155, 0, 0.6898], ["O", "2a", 0.8186, 0, 0.3256], ["O", "2a", 0.909, 0, 0.8215], ["O", "2a", 0.9099, 0, 0.559], ["N", "2a", 0.1694, 0, 0.8663], ["N", "2a", 0.1708, 0, 0.5209], ["N", "2a", 0.5591, 0, 0.3649], ["N", "2a", 0.8192, 0, 0.0599]], "relaxed_in": "r²SCAN", "starting_structure": "a calculated one from the Alexandria database"}, "ground_state": {"method": "r²SCAN", "program": "our DFT code", "energy_above_hull_meV_per_atom": 36, "magnetic_order": "none"}, "notes_on_the_results": {"notes": ["VASP then ran HSE06 on three of the defect's structures and on the perfect cell, with the atoms held. Those are the states that were stable in r²SCAN or might become so, and the hybrid hasn't tested any other charge. The valence-band top is the perfect cell's highest level, moved by r²SCAN's step from its k-point to the true top, and the gap of 3.0 eV is HSE06's by our DFT code.", "As the Fermi level rises through the gap, the defect's charge goes from +1 to 0. (+1/0) lies 2.84 eV above the valence-band top and 0.13 eV below the conduction-band bottom. No negative state was found to be stable in the gap (though the crossing (0/−1) lies only 0.45 eV inside the conduction band).", "Counting from the valence-band top, the study from r²SCAN's energies, in the same gap, has (+1/−1) at 2.94 eV.", "At a charge of +1, it has 1 N at 1.03 Å. At a charge of 0, with one unpaired electron and 68% of the atoms' spin on one Ti, it has 1 N at 1.03 Å.", "At a charge of 0, HSE06 leaves a force of 1.0 eV/Å, net of any in the perfect cell, on an atom, so that state might gain up to some tenths of an eV by relaxing.", "The remaining notes are on the crystal's structure and ground state.", "Another structure of this formula, one from the Materials Project in space group Cm too but with its atoms arranged differently, lies 26 meV per atom below the crystal."]}, "run_times": {"this_property": ["Our DFT code, r²SCAN single point (16 atoms, 48 k-points): 12 s on 4 vCPUs (AMD EPYC).", "Our DFT code, HSE06 single point with band energies (16 atoms, 60 k-points, bands at 4 k-points): 2.1 min on 16 vCPUs (AMD EPYC).", "Our DFT code, r²SCAN single point with band energies (16 atoms, 108 k-points, bands at 4 k-points): 21 s on 4 vCPUs (AMD EPYC).", "Our DFT code, r²SCAN DFPT Γ-point phonons, permittivity and Born charges with their ground state (16 atoms, 80 k-points, further k-points of its own for the field's response): 61 s on 16 vCPUs (AMD EPYC).", "pydefect, finite-size charge corrections, 20 runs: 2 to 3 s each on 4 vCPUs, summing to 46 s.", "Its runs, timed or not, include those on the perfect crystal, and the semilocal search for the defect's structures."]}}